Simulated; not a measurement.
{"material": "CaHgSn", "space_group": "P6_3mc (186)", "method": "Plane-wave PAW DFT in our DFT code, on a perfect, fully ordered crystal, which may really be disordered, or stable only at another pressure or temperature. The main method, r²SCAN, relaxed it at 0 K within its space group, and searched its primitive cell for a lower electronic or magnetic state. Its Fermi surface is in r²SCAN, PBEsol, LAK (the meta-GGA of Lebeda, Aschebrock and Kümmel), HSE06 and r²SCAN with spin–orbit coupling, all from that structure and any moments, with no further search. Spin–orbit coupling is left out unless it's named. The interpolated bands were cut into sheets at a row of energies, for a thermal mean at 295 K, and Chambers's formula was summed over the electrons' semiclassical orbits on them, without magnetic breakdown. Except in any section on phonons, the scattering isn't calculated. Every state is assumed to have either the same mean free path λ or the same relaxation time, whose size then cancels from the weak-field Hall coefficient. In PBEsol and r²SCAN with spin–orbit coupling the sheets are the program's coarser ones, since the run with the usual ones failed. The Hall tensors for assumed scattering in PBEsol and r²SCAN with spin–orbit coupling, at 295 K, and any bands' parts of them, come instead from further runs, in which our own code summed the weak-field limit of Chambers's formula over the sheets' triangles, with no orbits. Those sheets were cut at the usual accuracy.", "definitions": "The Hall tensor R is that of E = (R B) × J, and is negative for electrons. Its mean is a third of its trace. The Hall density is 1/|eR|, from that mean, and counts the carriers only for a single round pocket. ρλ is the resistivity times an equal path, and its mean is that of the mean conductivity. The Hall mobility is the size of the mean R over the mean resistivity, so in an anisotropic metal it mixes directions. It's left out where the anisotropy is extreme, or puts it above the mobility for every choice of axes. The ballistic conductance is per area of the named plane. x lies along a, y in the plane of a and b, and z at right angles to both.", "tests": "Our tests, as shares of a Hall tensor's largest component (or of 0.5e-10 m³/C, if that is more), for assumed scattering: in the main method, finer meshes and sheets moved about 4,000 metals' tensors at 0 K by a median 0.3%, about one in 100 by over 10%, and the worst by 56%. Our own sum over the triangles stands in for the orbits where the usual sheets failed, where ρλ differs over tenfold between directions, or where the tensors at 0 and 295 K lie very far apart. In PBEsol, VASP with BoltzTraP2 repeated 131 cells of up to 8 atoms within a median 2.5% for equal paths and 5% for equal times, though a tenth were over about 20% off, and the worst 73%. The finer settings moved the mean transverse magnetoresistance at 100 T nm by a median 0.3% of itself and up to 20%, where it's over 0.001%. HSE06's k-mesh is twice as coarse as the others', and neither it nor the phonons' meshes were tested.", "lab_check": "Our Hall coefficients missed their lab check, which was fixed beforehand for equal paths. In 15 nonmagnetic compounds at room temperature, two of them silicides and none an aluminide, the main method's differed from the measured ones by a median 59%, with one sign wrong, and 5 of 14 elements' signs were wrong too. For equal times the compounds' differed by 57%, with no sign wrong. With the phonons' own scattering they differed by 39%, with no sign wrong, in the 14 that gave a value. Most of the measurements are of films or were read off figures, and three doubtful ones were left out. Other studies of three of our worst misses, which we looked for only afterwards, differ from those used by up to tenfold and lie nearer to ours, so these figures may overstate our errors up to twofold.", "doubts": ["Some of these results are doubtful; see the notes after them."], "with_the_phonons'_scattering": "Its phonons weren't calculated, so its stability is unchecked too.", "Hall_coefficient_at_295_K_for_assumed_scattering_1e-10_m3_C": {"r²SCAN": {"equal_mean_free_paths": {"field along a": -62.9, "field along c": -58.7, "mean": -61.5}, "equal_relaxation_times": {"field along a": 17.2, "field along c": -36.9, "mean": -0.793}}, "PBEsol": {"equal_mean_free_paths": {"field along a": -40.3, "field along c": -33.5, "mean": -38.0}, "equal_relaxation_times": {"field along a": -2.64, "field along c": -24.2, "mean": -9.81}}, "LAK": {"equal_mean_free_paths": {"field along a": -61.5, "field along c": -57.9, "mean": -60.3}, "equal_relaxation_times": {"field along a": 41.4, "field along c": -11.5, "mean": 23.8}}, "HSE06": {"equal_mean_free_paths": {"field along a": -48.9, "field along c": -58.1, "mean": -52.0}, "equal_relaxation_times": {"field along a": 35.1, "field along c": -27.2, "mean": 14.3}}, "r²SCAN with spin–orbit coupling": {"equal_mean_free_paths": {"field along a": -74.2, "field along c": -80.7, "mean": -76.4}, "equal_relaxation_times": {"field along a": 13.4, "field along c": -51.0, "mean": -8.06}}}, "its_mean_for_equal_paths": {"sign": "All 5 methods with a value have it negative, though they share that assumption.", "range_across_methods_1e-10_m3_C": 38.4, "as_percent_of_their_mean_size": 67.0, "equal_times_give_the_opposite_sign_in": ["LAK", "HSE06"]}, "from_that_mean": {"r²SCAN": {"sign": "as of electrons", "Hall_density_1e22_per_cm3": 0.102, "Hall_density_per_atom": 0.0267, "Hall_mobility_for_each_nm_of_path_cm2_V_s": 6.18}, "PBEsol": {"sign": "as of electrons", "Hall_density_1e22_per_cm3": 0.164, "Hall_density_per_atom": 0.0433, "Hall_mobility_for_each_nm_of_path_cm2_V_s": 6.34}, "r²SCAN with spin–orbit coupling": {"sign": "as of electrons", "Hall_density_1e22_per_cm3": 0.0817, "Hall_density_per_atom": 0.0215, "Hall_mobility_for_each_nm_of_path_cm2_V_s": 6.67}}, "by_band_in_r²SCAN_for_equal_paths": {"about": "The bands near the Fermi level, upwards in energy, but for those with next to no part. Two that a screw axis sticks together on a face of the zone count as one.", "bands": [{"percent_of_the_conductivity": 43.6, "part_of_the_mean_Hall_coefficient_1e-10_m3_C": 48.2}, {"percent_of_the_conductivity": 56.4, "part_of_the_mean_Hall_coefficient_1e-10_m3_C": -110.0}]}, "magnetoresistance": {"about": "The rise of the resistivity in a field, in % and to no finer than 0.001, for equal paths. It depends only on the field times the path. A mean is over fields and currents along x, y and z. These values have no lab check.", "transverse_mean": {"r²SCAN": {"100 T nm": 5.7, "1000 T nm": 180.0}, "PBEsol": {"100 T nm": 4.8, "1000 T nm": 140.0}, "LAK": {"100 T nm": 5.3, "1000 T nm": 170.0}, "HSE06": {"100 T nm": 5.5, "1000 T nm": 170.0}, "r²SCAN with spin–orbit coupling": {"100 T nm": 6.2, "1000 T nm": 180.0}}, "longitudinal_mean": {"r²SCAN": {"100 T nm": 2.0, "1000 T nm": 19.0}, "PBEsol": {"100 T nm": 1.6, "1000 T nm": 18.0}, "LAK": {"100 T nm": 1.8, "1000 T nm": 16.0}, "HSE06": {"100 T nm": 1.8, "1000 T nm": 15.0}, "r²SCAN with spin–orbit coupling": {"100 T nm": 1.9, "1000 T nm": 20.0}}, "in_r²SCAN_at_100_T_nm": {"field along x": {"current along x": 2.4, "current along y": 6.2, "current along z": 6.7}, "field along y": {"current along x": 6.2, "current along y": 2.4, "current along z": 6.7}, "field along z": {"current along x": 4.2, "current along y": 4.2, "current along z": 1.3}}}, "Fermi_surface": {"r²SCAN": {"rho_lambda_1e-16_ohm_m2": {"along a": 81.8, "along c": 175.0, "mean": 99.4}, "mean_speed_1e5_m_s": 5.13, "ballistic_conductance_1e15_S_m2": {"(0001)": 0.051, "(10-10)": 0.0843, "(11-20)": 0.0851, "(10-11)": 0.0789}}, "PBEsol": {"rho_lambda_1e-16_ohm_m2": {"along a": 49.4, "along c": 104.0, "mean": 59.9}, "mean_speed_1e5_m_s": 5.26, "ballistic_conductance_1e15_S_m2": {"(0001)": 0.084, "(10-10)": 0.139, "(11-20)": 0.141, "(10-11)": 0.131}}, "LAK": {"rho_lambda_1e-16_ohm_m2": {"along a": 86.9, "along c": 204.0, "mean": 107.0}, "mean_speed_1e5_m_s": 5.01, "ballistic_conductance_1e15_S_m2": {"(0001)": 0.0454, "(10-10)": 0.0787, "(11-20)": 0.0798, "(10-11)": 0.0733}}, "HSE06": {"rho_lambda_1e-16_ohm_m2": {"along a": 85.2, "along c": 199.0, "mean": 105.0}, "mean_speed_1e5_m_s": 5.64, "ballistic_conductance_1e15_S_m2": {"(0001)": 0.0464, "(10-10)": 0.0804, "(11-20)": 0.0814, "(10-11)": 0.0748}}, "r²SCAN with spin–orbit coupling": {"rho_lambda_1e-16_ohm_m2": {"along a": 95.2, "along c": 193.0, "mean": 115.0}, "mean_speed_1e5_m_s": 4.6, "ballistic_conductance_1e15_S_m2": {"(0001)": 0.0454, "(10-10)": 0.0728, "(11-20)": 0.0734, "(10-11)": 0.0684}}}, "at_0_K": {"Hall_coefficient_1e-10_m3_C": {"r²SCAN": {"equal_mean_free_paths": {"field along a": -103.0, "field along c": -70.9, "mean": -92.5}, "equal_relaxation_times": {"field along a": 20.2, "field along c": -40.0, "mean": 0.148}}, "PBEsol": {"equal_mean_free_paths": {"field along a": -44.6, "field along c": -38.5, "mean": -42.6}, "equal_relaxation_times": {"field along a": -3.3, "field along c": -25.2, "mean": -10.6}}, "LAK": {"equal_mean_free_paths": {"field along a": -87.9, "field along c": -67.7, "mean": -81.2}, "equal_relaxation_times": {"field along a": 51.4, "field along c": -15.5, "mean": 29.1}}, "HSE06": {"equal_mean_free_paths": {"field along a": -27.2, "field along c": -54.6, "mean": -36.3}, "equal_relaxation_times": {"field along a": 41.4, "field along c": -31.1, "mean": 17.2}}, "r²SCAN with spin–orbit coupling": {"equal_mean_free_paths": {"field along a": -108.0, "field along c": -96.2, "mean": -104.0}, "equal_relaxation_times": {"field along a": 19.9, "field along c": -59.1, "mean": -6.41}}}, "largest_change_of_a_component_with_finer_meshes_and_sheets_in_r²SCAN": {"equal_mean_free_paths": {"1e-10_m3_C": 0.21, "percent_of_the_largest_component": 0.2}, "equal_relaxation_times": {"1e-10_m3_C": 0.13, "percent_of_the_largest_component": 0.3}}}, "copper_calculated_likewise": {"Hall_coefficient_at_295_K_1e-10_m3_C": {"with_the_phonons'_scattering": {"r²SCAN": -0.399, "PBEsol": -0.389, "RPBE": -0.477}, "equal_mean_free_paths": {"r²SCAN": -0.357, "PBEsol": -0.358, "LAK": -0.35, "HSE06": -0.375}, "equal_relaxation_times": {"r²SCAN": -0.452, "PBEsol": -0.453, "LAK": -0.444, "HSE06": -0.472}}, "transverse_magnetoresistance_at_100_T_nm_percent": {"r²SCAN": 0.027, "PBEsol": 0.027, "LAK": 0.027, "HSE06": 0.028}}, "structure_in_r²SCAN": {"conventional_cell": {"lengths_A": [4.8331, 4.8331, 7.8118], "angles_deg": [90.0, 90.0, 120.0]}, "primitive_vectors_A": [[4.8331, 0.0, 0.0], [-2.4166, 4.1856, 0.0], [0.0, 0.0, 7.8118]], "fractional_sites": [["Ca", 0.0, 0.0, 0.0002], ["Ca", 0.0, 0.0, 0.5002], ["Hg", 0.3333, 0.6667, 0.1854], ["Hg", 0.6667, 0.3333, 0.6854], ["Sn", 0.3333, 0.6667, 0.7872], ["Sn", 0.6667, 0.3333, 0.2872]]}, "notes_on_the_results": {"doubts": ["For a field along at least one axis, the Hall coefficient's sign depends on the scattering.", "In r²SCAN its ρλ differs 2.1-fold between directions, so a polycrystal's Hall coefficient can lie far from this mean."]}, "run_times": ["r²SCAN relaxation of the crystal, with a search for lower electronic states, in our DFT code (6 atoms): 112 s on 32 vCPUs (Intel Xeon).", "r²SCAN Fermi sheets at 295 K, with their orbits in a magnetic field, in our DFT code (6 atoms): 262 s on 16 vCPUs (AMD EPYC).", "r²SCAN Fermi sheets at 0 K, with their orbits in a magnetic field, in our DFT code, 2 runs (6 atoms): 40 to 67 s each on 16 vCPUs (AMD EPYC 9755, Intel Xeon).", "PBEsol Fermi sheets at 295 K, with their orbits in a magnetic field, in our DFT code, in which at least one calculation stopped for want of memory: 60 s on 16 vCPUs (Intel Xeon).", "PBEsol Fermi sheets at 295 K, with their orbits in a magnetic field, in our DFT code (6 atoms): 28 s on 16 vCPUs (AMD EPYC).", "PBEsol Fermi sheets at 0 K, with their orbits in a magnetic field, in our DFT code (6 atoms): 23 s on 16 vCPUs (AMD EPYC).", "LAK Fermi sheets at 295 K, with their orbits in a magnetic field, in our DFT code (6 atoms): 289 s on 16 vCPUs (Intel Xeon).", "LAK Fermi sheets at 0 K, with their orbits in a magnetic field, in our DFT code (6 atoms): 32 s on 16 vCPUs (AMD EPYC).", "HSE06 Fermi sheets at 295 K, with their orbits in a magnetic field, in our DFT code (6 atoms): 358 s on 16 vCPUs (AMD EPYC).", "HSE06 Fermi sheets at 0 K, with their orbits in a magnetic field, in our DFT code (6 atoms): 66 s on 16 vCPUs (Intel Xeon).", "r²SCAN with spin–orbit coupling Fermi sheets at 295 K, with their orbits in a magnetic field, in our DFT code, in which at least one calculation stopped for want of memory: 243 s on 16 vCPUs (Intel Xeon).", "r²SCAN with spin–orbit coupling Fermi sheets at 295 K, with their orbits in a magnetic field, in our DFT code (6 atoms): 130 s on 16 vCPUs (Intel Xeon).", "r²SCAN with spin–orbit coupling Fermi sheets at 0 K, with their orbits in a magnetic field, in our DFT code (6 atoms): 52 s on 16 vCPUs (AMD EPYC).", "PBEsol Fermi sheets at 295 K, for the sum over their triangles, in our DFT code (6 atoms): 124 s on 16 vCPUs (AMD EPYC 9755).", "r²SCAN with spin–orbit coupling Fermi sheets at 295 K, for the sum over their triangles, in our DFT code (6 atoms): 730 s on 16 vCPUs (Intel Xeon)."]}